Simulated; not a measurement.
{"formula": "Y6Fe2Ge", "space_group": "Immm", "property": "electric field gradients and quadrupole couplings", "method": {"name": "r²SCAN", "program": "dft", "known_error": "In our tests on 74 crystals, none a known magnet or with a U, 83 quadrupole couplings lay typically 10% from the measured ones, but small ones can be far off, and in four salts with nearly degenerate d orbitals Fe's Mössbauer splittings were mostly 1.6 to 3 times too large."}, "notes": ["The gradients are for atoms at rest. Vzz is the tensor's principal value of largest size. A coupling is the size of eQVzz/h, for the isotope's tabulated quadrupole moment Q (Stone, IAEA, INDC(NDS)-0833, 2021). A site's number counts its element's sites in the structure's order.", "The gradients are those of the magnetic state, whose order, uneven filling of the orbitals or slight distortion can give a site a gradient or an asymmetry that the structure's symmetry forbids. Where it makes a site's atoms differ, the largest is given. An NQR line leaves out the hyperfine field of that order, which would split it.", "The remaining notes are on the crystal's structure and ground state.", "r²SCAN puts the magnetic metals Cr, Fe and Co too low in energy beside many of their compounds, so one that has been made can seem unstable, most of all where that element is among its competing phases.", "r²SCAN can give a metal moments that are too large, or that the real one lacks, and can choose the wrong order."], "caution": "Some of these results are doubtful; see the notes after them.", "structure": {"cell": {"a": 9.565, "b": 9.621, "c": 9.92}, "sites": [["Y", "8l", 0, 0.2984, 0.2385], ["Y", "8m", 0.2008, 0, 0.1818], ["Y", "8n", 0.2709, 0.32, 0], ["Fe", "4g", 0, 0.1201, 0], ["Fe", "4i", 0, 0, 0.3911], ["Ge", "2b", 0, 0.5, 0.5], ["Ge", "2d", 0.5, 0, 0.5]], "relaxed_in": "r²SCAN", "starting_structure": "a guess, made by putting other elements into a known structure and scaling its cell"}, "values": {"sites": {"Y1": {"Vzz_1e21_V_per_m2": 4.61, "asymmetry": 0.83}, "Y2": {"Vzz_1e21_V_per_m2": -2.4, "asymmetry": 0.24}, "Y3": {"Vzz_1e21_V_per_m2": -7.38, "asymmetry": 0.76}, "Fe1": {"Vzz_1e21_V_per_m2": -4.25, "asymmetry": 0.45}, "Fe2": {"Vzz_1e21_V_per_m2": -2.82, "asymmetry": 0.61}, "Ge1": {"Vzz_1e21_V_per_m2": -4.62, "asymmetry": 0.33, "Vzz_axis": "along c", "isotope": "73Ge", "quadrupole_coupling_size_MHz": 21.9, "highest_NQR_line_MHz": 3.61}, "Ge2": {"Vzz_1e21_V_per_m2": 3.13, "asymmetry": 0.75, "Vzz_axis": "along c", "isotope": "73Ge", "quadrupole_coupling_size_MHz": 14.8, "highest_NQR_line_MHz": 2.36}}}, "ground_state": {"method": "r²SCAN", "program": "dft", "energy_above_hull_meV_per_atom": 117, "magnetic_order": "antiferromagnetic"}, "notes_on_the_results": {"notes": ["By Löwdin's projections, Ge1's p orbital along the axis of Vzz holds 1.17 electrons, and the two across it 1.11 each on average; Ge2's p orbital along the axis of Vzz holds 1.07 electrons, and the two across it 1.11 each on average. These counts move charge from anions to cations, so they compare only between sites with like neighbours, and to about 0.03 electron. In our tests an imbalance of under 0.2 electron followed the gradient poorly.", "At Y1, Y2, Y3, Fe1 and Fe2, a coarser mesh of k-points may change the gradient by up to a quarter, or by 0.04 × 10²¹ V/m² where it is small.", "Where the asymmetry is near 1, Vzz's sign and axis say little."]}, "run_times": {"this_property": ["r²SCAN single point with electric field gradients, 2 runs (36 atoms, spin-polarised): 2.4 min (54 k-points) and 5.4 min (108 k-points) on 16 vCPUs.", "r²SCAN single point (36 atoms, 96 k-points, spin-polarised): 7.8 min on 16 vCPUs (Intel Xeon).", "Together these used 4.2 vCPU-hours."]}}